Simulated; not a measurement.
{"formula": "Zr5Ir6Zn", "space_group": "Immm", "property": "plasma frequency and Fermi velocity", "method": {"name": "r²SCAN", "program": "The DFT code and BoltzTraP2 26.3.1", "known_error": "In our tests on 28 metals, its plasma frequencies missed the measured ones by 13% in the median and were mostly too high, most of all in the magnets Fe and FeSn, at 1.7 and 2.6 times the measured."}, "notes": ["BoltzTraP2 interpolated the bands from 1151 irreducible k-points. The sums over the Fermi surface are at 300 K, without spin–orbit coupling. The plasma frequency is Drude's, unscreened. All electrons are taken to have one mean free path λ, which isn't calculated. Correlations that make electrons heavier are left out."], "values": {"plasma_frequency_eV": 4.16, "rms_fermi_velocity_1e5_m_per_s": 4.45, "resistivity_times_mean_free_path_1e-16_ohm_m2": 14.3, "lowest_plasma_frequency_eV": 3.05, "highest_plasma_frequency_eV": 5.73, "resistivity_times_mean_free_path_along_best_axis_1e-16_ohm_m2": 7.64, "resistivity_times_mean_free_path_along_worst_axis_1e-16_ohm_m2": 26.6}, "structure": {"cell": {"a": 4.337, "b": 7.201, "c": 13.092}, "sites": [["Zr", "2a", 0, 0, 0], ["Zr", "4i", 0, 0, 0.34], ["Zr", "4j", 0.5, 0, 0.1638], ["Ir", "4h", 0, 0.2434, 0.5], ["Ir", "8l", 0, 0.257, 0.1669], ["Zn", "2d", 0.5, 0, 0.5]], "relaxed_in": "r²SCAN", "starting_structure": "a calculated one from the Alexandria database"}, "ground_state": {"method": "r²SCAN", "program": "dft", "energy_above_hull_meV_per_atom": 79, "magnetic_order": "none"}, "notes_on_the_results": {"notes": ["The plasma frequency is 5.73 eV along b, 3.11 along a and 3.05 along c, with a root mean square of 4.16. On their own k-mesh, these sums have 0.57 states per eV and atom at the Fermi level.", "The resistivity times λ is 7.64 × 10⁻¹⁶ Ω m² along b, 23.8 along a and 26.6 along c, with a harmonic mean of 14.3."]}, "run_times": {"this_property": ["r²SCAN single point with band energies, 8 runs (12 atoms, 243 k-points): from 6 s (bands at 77 k-points) to 43 s (bands at 576 k-points) on 16 vCPUs, summing to 3.1 min.", "BoltzTraP2, band interpolation and Boltzmann transport, 4 runs (12 atoms, 8 bands): from 6 s (77 irreducible k-points) to 12 s (1,151 irreducible k-points) on 4 vCPUs (Intel Xeon), summing to 33 s.", "Together these used 52 vCPU-minutes."]}}